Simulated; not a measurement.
{"series": "RuH2(PF3)*, on the clean faces of conductors", "what_changes": "the face", "about": "These values are gathered from the members' own records, and the series may have further members that aren't given here. A pair of members is compared in the methods that have both. The methods disagree on it if two put it in opposite orders, each by more than any stated margin, and it's otherwise too close to tell if one is within that margin. Signs are counted likewise. A percentage is null where the mean size is within the margin. Agreement between methods doesn't show that they're right.", "quantities": [{"quantity": "the energy of Ru(solid) + 3 HF(g) + PH3(g) → RuH2(PF3)* + 2 H2(g), in eV", "methods_and_checks": ["Plane-wave PAW DFT. rev-vdW-DF2 made the structures and vibrations, from starts that learned potentials proposed, and r²SCAN+rVV10, optB88-vdW and RPBE are single points on those structures. optB88-vdW is close kin to rev-vdW-DF2, so their agreement shows little, and RPBE has no dispersion, so it binds large fragments too weakly. A star marks what is adsorbed. Each fragment is alone in its cell on a clean face, where a film that grows is crowded and rough. Energies are electronic, with no zero-point energy unless they say so. Against 9 binding energies of H, O and small molecules on Ru, Rh and Ir, derived from measurements, the mean absolute error was 0.33 eV (29% of the mean size) in rev-vdW-DF2, 0.49 (43%) in r²SCAN+rVV10, 0.33 (29%) in optB88-vdW and 0.29 (25%) in RPBE. In rev-vdW-DF2, all of them were too strong. RPBE's error is mostly that of NH₃ and two alkanes, which it binds too weakly or not at all. In rev-vdW-DF2, 7 differences between them of over 0.2 eV (0.61 on average) were 25% off, and 100% had the right sign. So rev-vdW-DF2 missed our pass mark (0.2 eV and 25%, with differences under 50% off and 85% right in sign). Trends between faces are barely tested. No measured case had a halogen, a precursor or a large ligand, or was on Mo or a compound. In all 26 whole reactions that were checked against tabulated enthalpies (of metal halides, carbonyls and RuO₄), all four methods put the way from the gaseous precursor to the film too far uphill, by a mean 1.6 to 1.9 eV a molecule (47% to 57% of the mean size). Their spread doesn't show this error, and how it's shared among the steps is unknown."], "members": [{"member": "CsCl-type RuSi(110)", "rev-vdW-DF2": -2.36, "r²SCAN+rVV10": -2.89, "optB88-vdW": -2.49, "RPBE": -1.44}, {"member": "Ru(0001)", "rev-vdW-DF2": -2.32, "r²SCAN+rVV10": -2.86, "optB88-vdW": -2.45, "RPBE": -1.34}, {"member": "RuAl(100)", "rev-vdW-DF2": -3.39, "r²SCAN+rVV10": -3.62, "optB88-vdW": -3.63, "RPBE": -2.83}, {"member": "RuAl(110)", "note": "It has a ligand that touches its Ru only by another atom than the usual P, which is 3.53 Å away. In DFT 1 of its 6 starts didn't stay whole, and the lowest of those became RuH(PF3)* + H*, so this minimum may be a high and short-lived one, whose energy is no guide to how strongly the face binds it.", "rev-vdW-DF2": -2.56, "r²SCAN+rVV10": -3.12, "optB88-vdW": -2.69, "RPBE": -1.5}], "agreement": {"margin": 0.05, "all methods but RPBE": {"on_each_member's_sign": {"agree": 4, "disagree": 0}, "on_each_pair's_order": {"agree": 5, "disagree": 0, "too_close_to_tell": 1}}, "all methods": {"on_each_member's_sign": {"agree": 4, "disagree": 0}, "on_each_pair's_order": {"agree": 5, "disagree": 0, "too_close_to_tell": 1}}, "r²SCAN+rVV10 against rev-vdW-DF2": {"on_each_member's_sign": {"agree": 4, "disagree": 0}, "on_each_pair's_order": {"agree": 5, "disagree": 0, "too_close_to_tell": 1}, "mean_difference": -0.465, "mean_absolute_difference_as_percent_of_the_mean_size": 17.5, "mean_absolute_difference_in_changes_between_members_as_percent_of_their_mean_size": 29.3}, "optB88-vdW against rev-vdW-DF2": {"on_each_member's_sign": {"agree": 4, "disagree": 0}, "on_each_pair's_order": {"agree": 5, "disagree": 0, "too_close_to_tell": 1}, "mean_difference": -0.158, "mean_absolute_difference_as_percent_of_the_mean_size": 5.9, "mean_absolute_difference_in_changes_between_members_as_percent_of_their_mean_size": 9.7}, "RPBE against rev-vdW-DF2": {"on_each_member's_sign": {"agree": 4, "disagree": 0}, "on_each_pair's_order": {"agree": 5, "disagree": 0, "too_close_to_tell": 1}, "mean_difference": 0.88, "mean_absolute_difference_as_percent_of_the_mean_size": 33.1, "mean_absolute_difference_in_changes_between_members_as_percent_of_their_mean_size": 45.7}}}]}